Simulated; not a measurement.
{"step": "a step that breaks O248–H250 and forms As101–H250, which the search gave in place of As• + H₂O → As–OH + H", "site": "a dangling bond on As, backed by one Al, one Ga and one In", "place": "1.1 Å into the In₀.₅Ga₀.₅As from interface 1, the upper As-terminated (001) face of In₀.₅Ga₀.₅As under Al₂O₃", "stack": "Al₂O₃ on As-terminated In₀.₅Ga₀.₅As(001)", "model": "The clean cell has 247 atoms and is 11.8 × 11.7 Å in the plane. It repeats 20 Å of In₀.₅Ga₀.₅As and 12 Å of amorphous Al₂O₃, with no vacuum. The cell is a periodic stack of 20 Å of In₀.₅Ga₀.₅As(001), at its own r²SCAN lattice in the plane, and 12 Å of amorphous Al₂O₃, of about 3.2 g/cm³. The alloy is ordered, with In and Ga in alternate planes that are normal to the interface. The channel's two faces have 13 As–Al and 4 As–H bonds, and 4 As–As between their own atoms. The film has just enough oxygen to close every shell. The learned potentials NEP89 and PET-MAD melted the film and cooled it over about 110 ps, with restraints that kept the faces' chosen bonds, the layers and a small dipole, and kept it from crystallising. It was chosen from several such quenches for a clean gap and a weak field in the channel, in r²SCAN. r²SCAN made and undid 12 defects in it, to let it settle, and relaxed its atoms and its period. A real interface has many local structures, and this is only one model. Its faces' As was allowed to bond to the film's metal but not to O, which sets a large dipole. Seven As atoms there are threefold. In HSE06 the film's bands, and probably its defects' levels with them, lie 1.7 eV lower against the channel than on a cation-terminated (001) face, and the barrier for electrons is 1.1 eV in place of 2.8. Measured barriers are nearer the latter.", "method": "Plane-wave PAW DFT in our DFT code, with waves that fade out about a cutoff of 510 eV and end at 561, the one k-point (¼, ¼, ¼) and 0.01 eV of Gaussian smearing. A model of springs sketched routes for this step, with its possible partners and the sides from which they meet. PET-MAD and another learned potential followed those, and proposed 8 routes. The meta-GGA r²SCAN took a single point at each one's top, and relaxed the ends of each, with all atoms free in a fixed lattice. It ran a climbing-image nudged elastic band of five inner images on 2 of them, and the one with about the lowest top is given, with a preference for the named bonds and for low ends. That path dipped under an end, so it was run again from the dip. The screened hybrid HSE06 then relaxed that route's ends and band again. The values in the double range-separated hybrid HISS and the long-range corrected hybrid LC-ωPBE are single points on HSE06's structures. The values in r²SCAN+rVV10 and the GGA RPBE are single points on r²SCAN's structures. The periodic images of each stage's fitted dipole are removed by this study's own model of layered dielectrics. Every functional's start, top and end were solved with a search for lower electronic states. This is one step at one site of one model, and another mechanism can be lower. The energies have no vibrations, tunnelling or temperature.", "known_errors": "Against 10 measured activation energies of H₂'s reaction with dangling bonds and of the H's loss, with zero-point terms, HSE06 was 0.35 eV off on average (16% of their size). That missed our marks, but beat predicting no change between like cases. The others' mean misses were: HISS 0.36 eV (17%), r²SCAN 0.39 eV (18%). At the Si and Ge of a channel, its barriers counted from H₂ in the gas were on average 0.33 eV too low (21%), and its energies to free an H atom 0.48 eV too high (18%). Some of the measured barriers count from H₂ dissolved in the oxide, which could move that first error by 0.1 eV (6%) either way. Those are all in Si, SiGe, SiC or SiO₂, and no other material's, passivant's or step's energy was checked. In 162 cases drawn at random, a wider search from another seed found a top over 0.1 eV lower in r²SCAN for 11, by up to 1.05 eV (65% of its barrier). In 124 cases, VASP's r²SCAN barrier on the same structures differed by 0.01 eV on average (0.9%). A site alone was relaxed once from the clean stack's structure, with no search for lower forms. ", "notes": ["The path was begun for the named step, so a more direct one between these ends can be much lower.", "In HSE06 and r²SCAN the step between the relaxed ends differs from its name, as As101–O248 is parted at both ends.", "In HSE06 and r²SCAN the H that is given off ends bonded to As101, and not as a free atom.", "In HSE06 and r²SCAN an atom over 5 Å away moves by over 0.4 Å between the ends, so the energies may include a change in the stack itself.", "In HSE06, HISS, LC-ωPBE, r²SCAN, r²SCAN+rVV10 and RPBE the end has spin or a change of bonds elsewhere in the stack. Its energy then depends on this thin cell, so no barrier or reaction energy uses it."], "conventions": "The reaction energy is the end's less the start's. Each is this route's own local minimum, with the reactants or the products side by side, and their lowest form can lie well under it. Atoms keep their numbers in the clean stack, but for added ones and the site's own H, which follow those, and z runs across the layers. Each near atom is given in one periodic image, so a bond may cross the cell's edge. An IAO charge is an atom's charge in our DFT code's intrinsic atomic orbitals.", "bonds_in_HSE06": {"broken": ["O248–H250"], "formed": ["As101–H250"]}, "barrier_eV": {"HSE06": 0.47, "HISS": 0.49, "LC-ωPBE": 0.39, "r²SCAN": 0.34, "r²SCAN+rVV10": 0.35, "RPBE": 0.32}, "eV over the neutral dangling bond alone and H₂O in the gas": {"start": {"HSE06": -0.33, "HISS": -0.43, "LC-ωPBE": -0.55, "r²SCAN": -0.57, "r²SCAN+rVV10": -0.79, "RPBE": 0.3}, "top": {"HSE06": 0.14, "HISS": 0.06, "LC-ωPBE": -0.16, "r²SCAN": -0.23, "r²SCAN+rVV10": -0.44, "RPBE": 0.62}}, "agreement_of_the_functionals": {"spread_of_the_barrier": "0.17 eV, or 36% of HSE06's barrier"}, "paths": {"HSE06": {"distance_along_it_angstrom": [0.0, 0.32, 0.79, 1.34, 1.88, 2.46, 3.06], "uncorrected_energy_eV": [0.0, 0.02, 0.47, 0.31, 0.34, 0.15, 0.09], "lengths_angstrom": {"As101–O248": [3.26, 3.2, 3.08, 3.32, 3.31, 3.28, 3.27], "As101–H250": [2.29, 2.21, 1.69, 1.53, 1.52, 1.52, 1.52], "O248–H250": [1.0, 1.01, 1.41, 1.93, 2.06, 2.1, 2.11]}}, "r²SCAN": {"distance_along_it_angstrom": [0.0, 0.34, 0.74, 1.22, 1.75, 2.31, 2.73], "uncorrected_energy_eV": [0.0, 0.02, 0.35, 0.17, 0.06, 0.0, -0.02], "lengths_angstrom": {"As101–O248": [3.23, 3.16, 3.08, 3.3, 3.28, 3.27, 3.27], "As101–H250": [2.26, 2.17, 1.7, 1.53, 1.52, 1.52, 1.52], "O248–H250": [1.01, 1.02, 1.4, 1.91, 2.06, 2.1, 2.11]}}}, "hydrogen's_vibrations_in_r²SCAN": {"moving_atoms_with_all_others_held": ["H250"], "harmonic_modes_per_cm": {"start": [619, 1175, 2777], "top": ["636i", 903, 935], "end": [608, 643, 2144]}, "zero_point_energy_to_add_eV": {"barrier": {"H": -0.169, "D": -0.12}, "reverse_barrier": {"H": -0.097, "D": -0.068}, "reaction_energy": {"H": -0.073, "D": -0.052}}}, "rates": {"about": "Estimates as (kT/h) exp(−barrier/kT), with any zero-point term above, and with no entropy or tunnelling. They are for atoms that already lie as at that end, so the supply of a reactant isn't in them. A barrier under 0.15 eV has none, nor has a path with no top between its ends, or an end that is held or that lies over a dip. The isotope ratio is from the harmonic partition functions of the modes above. An error of 0.1 eV is a factor of 18 at 125 °C, and of 6 at 400 °C.", "forward at 125 °C": {"log10_per_second": {"HSE06": 9.1, "HISS": 8.9, "LC-ωPBE": 10.1, "r²SCAN": 10.8, "r²SCAN+rVV10": 10.6, "RPBE": 11.0}, "spread_in_decades": 2.1, "rate_over_that_with_D_for_every_moving_H": 4.4}, "forward at 400 °C": {"log10_per_second": {"HSE06": 10.9, "HISS": 10.7, "LC-ωPBE": 11.5, "r²SCAN": 11.9, "r²SCAN+rVV10": 11.8, "RPBE": 12.0}, "spread_in_decades": 1.3, "rate_over_that_with_D_for_every_moving_H": 2.4}}, "electrons_in_HSE06": {"gap of In₀.₅Ga₀.₅As, eV": 0.52, "start": {"iao_charges": {"O248": -0.64, "H249": 0.39, "H250": 0.36, "As101": -0.28}, "hirshfeld_spins": {"As101": 0.31, "As98": 0.25, "Al135": 0.08}, "localised orbitals over the valence edge of In₀.₅Ga₀.₅As": [{"eV": -0.24, "spin": "up", "filling": 1.0, "largest_shares": {"As98": 0.22, "As101": 0.2, "H250": 0.08, "Al135": 0.06}}, {"eV": 0.75, "spin": "down", "filling": 0.0, "largest_shares": {"As101": 0.22, "As98": 0.21, "H250": 0.09, "Al135": 0.07}}]}, "top": {"iao_charges": {"O248": -0.74, "H249": 0.37, "H250": 0.18, "As101": -0.28}, "hirshfeld_spins": {"As98": 0.48, "As101": 0.09}, "localised orbitals over the valence edge of In₀.₅Ga₀.₅As": [{"eV": 0.12, "spin": "down", "filling": 0.0, "largest_shares": {"As98": 0.41, "As101": 0.07}}]}, "end": {"iao_charges": {"O248": -0.83, "H249": 0.36, "H250": 0.03, "As101": -0.12}, "hirshfeld_spins": {"As4": 0.66}}}, "ends_in_HSE06": {"start": [{"atom": "O248", "bonds_angstrom": {"H249": 0.978, "H250": 0.996, "Al225": 1.915}, "bond_angles_degrees": [106.0, 112.0, 116.0]}, {"atom": "H249", "bonds_angstrom": {"O248": 0.978}}, {"atom": "H250", "bonds_angstrom": {"O248": 0.996}}, {"atom": "As101", "bonds_angstrom": {"Ga94": 2.443, "Al236": 2.46, "In93": 2.711}, "bond_angles_degrees": [111.7, 113.6, 125.6]}], "end": [{"atom": "O248", "bonds_angstrom": {"H249": 0.959, "Al225": 1.747}, "bond_angles_degrees": [112.3]}, {"atom": "H249", "bonds_angstrom": {"O248": 0.959}}, {"atom": "H250", "bonds_angstrom": {"As101": 1.517}}, {"atom": "As101", "bonds_angstrom": {"H250": 1.517, "Ga94": 2.442, "Al236": 2.451, "In93": 2.697}, "bond_angles_degrees": [87.6, 90.6, 93.8, 116.8, 118.0, 125.2]}]}, "near_atoms_in_HSE06_angstrom": {"start": {"H250": [0.09, -0.38, 0.06], "O248": [0.36, -1.27, 0.42], "As101": [-1.07, 1.54, -0.38], "H249": [-0.2, -1.93, -0.04], "Al236": [-0.62, 1.5, 2.03], "Al225": [0.3, -1.47, 2.32], "O220": [-0.87, -0.14, 2.67], "In93": [-2.29, -0.42, -1.8], "Ga94": [0.71, 2.67, -1.62], "O247": [1.85, -0.59, 2.54], "O116": [1.06, 2.09, 2.3], "O145": [-1.16, -2.51, 2.16], "Al223": [2.48, 1.0, 2.43], "Al117": [-2.39, -1.24, 2.52], "As87": [-0.5, -1.75, -3.25], "As104": [2.76, -2.59, -0.3], "As86": [2.14, 1.06, -2.98], "Ga96": [0.93, -3.3, -1.93], "As100": [-3.25, -2.4, -0.33], "O148": [-2.02, 2.44, 2.66], "As103": [-1.33, -4.03, -0.62], "O243": [0.9, -2.28, 3.86], "Al171": [-1.12, -4.25, 1.82], "As98": [-3.41, 3.37, -0.52], "O191": [0.72, -4.59, 2.33]}, "top, those over 0.1 Å from the start": {"H250": [0.0, 0.0, 0.0], "O248": [0.48, -1.25, 0.45], "As101": [-0.93, 1.37, -0.36], "H249": [-0.14, -1.82, -0.02], "As98": [-3.56, 3.48, -0.64]}, "end, those over 0.1 Å from the start": {"H250": [0.5, 0.26, -0.39], "O248": [0.6, -1.62, 0.57], "As101": [-0.67, 1.23, -0.42], "H249": [-0.15, -1.98, 0.09], "Ga94": [0.75, 2.75, -1.69], "O145": [-1.23, -2.55, 2.22], "As98": [-3.43, 3.31, -0.44]}}, "other_routes_in_r²SCAN": ["Its top lies 0.11 eV over the given one's, and in it As101–O248 doesn't change as named.", "Its end relaxed to quite another structure."], "run_times": ["r²SCAN relaxation in our DFT code (247 atoms): 162 s on 16 vCPUs (AMD EPYC).", "r²SCAN single point with a search for lower states in our DFT code, 2 runs (246 to 247 atoms): 108 to 214 s each on 32 vCPUs (AMD EPYC, Intel Xeon).", "sketches of the reaction's routes from a model of springs: 4 s on 2 vCPUs (Intel Xeon).", "searches for saddles and their ends with a learned potential, and not DFT (249 atoms): 89 s on one shared H100.", "r²SCAN single point in our DFT code, 8 runs (249 atoms): 119 to 873 s each on 16 vCPUs (AMD EPYC, AMD EPYC 9755, Intel Xeon).", "r²SCAN relaxation of a reaction's end in our DFT code, 8 runs (246 to 249 atoms): 428 to 1,281 s each on 16 vCPUs (AMD EPYC, AMD EPYC 9755, Intel Xeon).", "r²SCAN relaxation of a reaction's end in our DFT code, 11 runs (249 atoms): 17 to 45 s each on one H100.", "search of the reaction's routes with the learned potential PET-MAD (249 atoms): 1,124 s on 16 vCPUs (AMD EPYC).", "r²SCAN elastic band in our DFT code, 3 runs (249 atoms): 148 to 176 s each on one H100.", "r²SCAN single point with a search for lower states in our DFT code, 3 runs (249 atoms): 19 to 22 s each on one H100.", "HSE06 relaxation in our DFT code (247 atoms): 280 s on 32 vCPUs (AMD EPYC).", "HSE06 single point with a search for lower states in our DFT code, 2 runs (246 to 247 atoms): 54 to 55 s each on one H200.", "HSE06 relaxation of a reaction's end in our DFT code, 2 runs (249 atoms): 39 to 43 s each on one H100.", "HSE06 elastic band in our DFT code (249 atoms): 530 s on one H100.", "HSE06 single point with a search for lower states in our DFT code, 3 runs (249 atoms): 59 to 67 s each on one H100.", "HSE06 relaxation of a reaction's end in our DFT code (246 atoms): 34 s on one H200.", "HISS single point with a search for lower states in our DFT code, 3 runs (249 atoms): 69 to 75 s each on one H100.", "HISS single point with a search for lower states in our DFT code, 2 runs (246 to 247 atoms): 64 to 81 s each on one H200.", "RPBE single point with a search for lower states in our DFT code, 3 runs (249 atoms): 16 to 30 s each on one H100.", "RPBE single point with a search for lower states in our DFT code, 2 runs (246 to 247 atoms): 78 to 130 s each on 32 vCPUs (AMD EPYC).", "r²SCAN+rVV10 single point with a search for lower states in our DFT code, 3 runs (249 atoms): 19 to 21 s each on one H100.", "r²SCAN+rVV10 single point with a search for lower states in our DFT code, 2 runs (246 to 247 atoms): 88 to 198 s each on 32 vCPUs (AMD EPYC).", "LC-ωPBE single point with a search for lower states in our DFT code, 3 runs (249 atoms): 155 to 191 s each on one H100.", "LC-ωPBE single point with a search for lower states in our DFT code, 2 runs (246 to 247 atoms): 117 to 129 s each on one H200.", "r²SCAN displacements of hydrogen in our DFT code, 3 runs (249 atoms): 508 to 782 s each on 16 vCPUs (AMD EPYC, Intel Xeon)."]}